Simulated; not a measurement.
{"formula": "MoIr2", "space_group": "Cmcm", "property": "electric field gradients and quadrupole couplings", "method": {"name": "r²SCAN", "program": "dft", "known_error": "These runs use's own PAW data, which differ from the ground state's."}, "notes": ["The gradients are for atoms at rest. Vzz is the tensor's principal value of largest size. A coupling is the size of eQVzz/h, for the isotope's tabulated quadrupole moment Q (Stone, IAEA, INDC(NDS)-0833, 2021). A site's number counts its element's sites in the structure's order.", "Spin–orbit coupling is left out, which can move the gradients at and beside Ir. In our tests it moved some heavy elements' by next to nothing, and Bi's in Bi₂Se₃ by over half."], "caution": "Some of these results are doubtful; see the notes after them.", "values": {"sites": {"Mo": {"Vzz_1e21_V_per_m2": -2.79, "asymmetry": 0.85, "isotope": "95Mo", "quadrupole_coupling_size_MHz": 1.49, "highest_NQR_line_MHz": 0.403}, "Ir1": {"Vzz_1e21_V_per_m2": -9.1, "asymmetry": 0.15, "Vzz_axis": "along c", "isotope": "191Ir", "quadrupole_coupling_size_MHz": 179, "highest_NQR_line_MHz": 90.1}, "Ir2": {"Vzz_1e21_V_per_m2": 4.9, "asymmetry": 0.14, "Vzz_axis": "along a (towards a neighbouring Ir)", "isotope": "191Ir", "quadrupole_coupling_size_MHz": 96.6, "highest_NQR_line_MHz": 48.5}}}, "structure": {"cell": {"a": 2.76, "b": 14.374, "c": 4.388}, "sites": [["Mo", "4c", 0, 0.1114, 0.25], ["Ir", "4c", 0, 0.444, 0.25], ["Ir", "4c", 0, 0.7765, 0.25]], "relaxed_in": "r²SCAN", "starting_structure": "a calculated one from the Alexandria database"}, "ground_state": {"method": "r²SCAN", "program": "dft", "energy_above_hull_meV_per_atom": 12, "magnetic_order": "none"}, "notes_on_the_results": {"notes": ["By Löwdin's projections in the DFT code, Ir1's d orbitals hold 7.85 electrons, and dxy + dx²−y² − (dxz + dyz)/2 − dz² is +0.01, with z along the axis of Vzz; Ir2's d orbitals hold 7.85 electrons, and dxy + dx²−y² − (dxz + dyz)/2 − dz² is 0.00, with z along the axis of Vzz. These counts move charge from anions to cations, so they compare only between sites with like neighbours, and to about 0.03 electron. A positive imbalance makes Vzz more positive, but uneven p orbitals, which aren't counted, often outweigh it.", "The gradient at Ir1 and Ir2 is less sure than the known error says.", "At Mo, a coarser mesh of k-points may change the gradient by up to a quarter, or by 0.04 × 10²¹ V/m² where it is small.", "Where the asymmetry is near 1, Vzz's sign and axis say little.", "The remaining notes are on the crystal's structure and ground state.", "The crystal lies 12 meV per atom above another structure of this formula, one from Alexandria in space group Pnma."]}, "run_times": {"this_property": ["r²SCAN single point with electric field gradients (6 atoms, 4,800 k-points): 2.5 min on 4 vCPUs (Intel Xeon).", "r²SCAN single point with electric field gradients on a coarser k-mesh as a check (6 atoms, 2,304 k-points): 50 s on 4 vCPUs (Intel Xeon).", "r²SCAN single point (6 atoms, 1,080 k-points): 12 s on 4 vCPUs (AMD EPYC).", "Together these used 14 vCPU-minutes."]}}